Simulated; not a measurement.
{"formula": "AlMoO4", "space_group": "Cmmm", "property": "surface energy and band edges", "of": {"face": "(1 0 0)", "termination": "O, with AlMoO2 at 1.90 Å beneath it as cut"}, "method": {"name": "r²SCAN+U (U = 2.7 eV on Mo) on a slab, with HSE06 for the band edges that are marked so", "program": "dft"}, "notes": ["Those differ slightly, which adds to the error of any difference between the runs, and can by itself fail a check.", "The cut isn't flat, but goes round some atoms.", "The cut breaks 21.0 Al–O (1.93 Å) bonds per nm², for the two new faces together.", "In the slab's middle, the orbitals that have a U started from the crystal's own filling. Near its faces they went on from a thinner slab's, which had started from that too. The free atoms were slightly shaken. The outer ions' other fillings weren't searched, and one may lie lower.", "The slab is bare and stoichiometric. A learned potential (PET-OMat) chose its cut and starting positions, from which r²SCAN+U relaxed it, with its middle held.", "The remaining notes are on the crystal's structure and ground state.", "The gap in r²SCAN+U may be too narrow, but a U on Mo or W can also open a gap in a crystal that is really a metal.", "r²SCAN+U can choose the wrong magnetic order, or give one to a crystal that really has none.", "A U can give moments to a compound with one d electron that really has none, as it does the metal SrVO₃, and VO₂, whose ions really pair."], "caution": "Some of these results are doubtful; see the notes after them.", "structure": {"cell": {"a": 6.29, "b": 6.439, "c": 2.964}, "sites": [["Al", "2a", 0, 0, 0], ["Mo", "2c", 0.5, 0, 0.5], ["O", "4h", 0.1978, 0, 0.5], ["O", "4i", 0, 0.2914, 0]], "relaxed_in": "r²SCAN+U (U = 2.7 eV on Mo)", "starting_structure": "a calculated one from the Alexandria database", "slab": {"atoms": 72, "thickness_A": 18.9, "surface_cell": {"a": 5.93, "b": 6.44, "gamma": 90.0}}}, "values": {"surface_energy_J_per_m2": null, "ionisation_energy_eV": null, "electron_affinity_eV": null}, "ground_state": {"method": "r²SCAN+U", "program": "dft", "energy_above_hull_meV_per_atom": 23, "magnetic_order": "antiferromagnetic"}, "notes_on_the_results": {"notes": ["The slab, or the cell that it's set against, may not have kept the crystal's state of spins and orbitals. So its figures are unreliable, and none is given as a value.", "The remaining notes are on the crystal's structure and ground state.", "A U works against bonds between atoms of Mo or W, and favours moments in their place: in our tests with r²SCAN, it removed the pairs of MoO₂'s measured structure, and took the real La₂Mo₂O₇ from 9 to 67 meV per atom above the hull. Here such atoms have moments and lie near enough to bond, so those moments, the structure and any gap may be false, and the crystal may seem more stable than it is."], "on_the_method": {"known_error": "None applies, since it gives no value."}}, "run_times": {"this_property": ["The learned potential PET-OMat, first guess at the structure, which DFT may not use (12 atoms): 17 s on 4 vCPUs (AMD EPYC).", "The learned potential PET-OMat, screening and relaxations of candidate slabs, 3 runs (at most 96 atoms): from 1.9 min (1 face) to 6.2 min (13 faces) on 16 vCPUs (AMD EPYC), summing to 11 min.", "r²SCAN+U relaxation in a fixed cell, 10 runs (spin-polarised): from 16 s (12 atoms, 90 k-points, 6 steps) to 5.1 min (132 atoms, 6 k-points, cell with vacuum, 7 steps) on 16 vCPUs (AMD EPYC), summing to 20 min.", "r²SCAN+U single point, 3 runs (12 atoms, spin-polarised): from 12 s (128 k-points) to 14 s (90 k-points) on 4 vCPUs (AMD EPYC), summing to 39 s.", "r²SCAN+U single point, 9 runs (spin-polarised, cell with vacuum): from 24 s (48 atoms, 6 k-points) to 2.4 min (132 atoms, 6 k-points) on 16 vCPUs, summing to 11 min.", "r²SCAN+U single point with band energies, 3 runs (spin-polarised, cell with vacuum): from 2.8 min (72 atoms, 16 k-points, bands at 29 k-points) to 6.3 min (132 atoms, 6 k-points, bands at 17 k-points) on 16 vCPUs (AMD EPYC), summing to 12 min.", "r²SCAN+U single point with band energies (12 atoms, 64 k-points, bands at 1 k-point, spin-polarised): 8 s on 4 vCPUs (AMD EPYC).", "HSE06 single point with band energies (12 atoms, 64 k-points, bands at 3 k-points, spin-polarised): 19 s on 16 vCPUs (AMD EPYC).", "PBEsol+U single point, 2 runs (12 atoms, 32 k-points, spin-polarised): 5 to 6 s each on 4 vCPUs (AMD EPYC).", "PBEsol+U search for the lowest filling of the orbitals (12 atoms, 32 k-points, spin-polarised, light settings): 12 s on 4 vCPUs (AMD EPYC).", "HSE06 single point with band energies (12 atoms, 64 k-points, bands at 3 k-points, spin-polarised): 42 s on 16 vCPUs (AMD EPYC).", "HSE06 single point, 2 runs (48 atoms, 6 k-points, spin-polarised, cell with vacuum): 22 to 32 min each on 16 vCPUs (AMD EPYC).", "HSE06 single point (84 atoms, 4 k-points, spin-polarised, cell with vacuum): 63 min on 32 vCPUs (AMD EPYC).", "Together these used 63 vCPU-hours.", "These runs were for 3 cuts of its faces together."]}}